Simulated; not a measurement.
{"formula": "MnPd3Pt", "space_group": "Cmcm", "property": "orbital make-up of the electronic states", "method": {"name": "r²SCAN, with Löwdin's projections of the states", "program": "our DFT code", "known_error": "In our tests on 61 crystals, our DFT code and VASP agreed within 0.05 eV on a centre and 1 point on a share nine times in ten, but another choice of orbitals often changes a share by 10 to 60% of itself, and typically moves a centre by 0.1 eV, or by 0.3 for an early metal's d and 0.7 for a metal's p."}, "notes": ["Our DFT code projects the states on free atoms' orbitals, made orthogonal by Löwdin's method, and our own script averages over energy, so counts and shares are approximate.", "A shell's centre is the mean energy of the middle 80% of its filled states, over all its element's atoms, and its marks are the means around their 10% and 90% points. Its count includes its share of the bonds, so a formally empty shell has one too.", "Energies are from the Fermi level, and states are counted down to −12 eV. A shell may have gaps between its marks, so its centre is a mean and needn't be a level. Weight in a distant band can pull a mark far out, and the centre too.", "Densities of states are of both spins, and are converged to about 5%, except beside narrow peaks and in dips. Those at the Fermi level are averaged over about 0.1 eV, so beside a steep edge they take in its tail.", "The rest of the states lies in shells that aren't named, such as most elements' outer s, or in no orbital, as between the atoms. Most metals' empty p shells aren't projected on, so their neighbours' counts and shares take in part of that weight.", "These states are calculated without spin–orbit coupling, which would split Pt 5d.", "The remaining notes are on the crystal's structure and ground state.", "r²SCAN can give a metal moments that are too large, or that the real one lacks, and can choose the wrong order."], "structure": {"cell": {"a": 4.199, "b": 13.287, "c": 5.395}, "sites": [["Mn", "4c", 0, 0.196, 0.25], ["Pd", "4c", 0, 0.8007, 0.25], ["Pd", "8f", 0, 0.3944, 0.5014], ["Pt", "4c", 0, 0.0039, 0.25]], "relaxed_in": "r²SCAN", "starting_structure": "a calculated one from the Alexandria database"}, "values": {"filled_shells": {"Mn 3d": {"electrons_per_atom": 5.4, "centre_eV": -2.89, "lower_mark_eV": -4.7, "upper_mark_eV": -1.0}, "Pd 4d": {"electrons_per_atom": 9.4, "centre_eV": -2.59, "lower_mark_eV": -4.7, "upper_mark_eV": -0.6}, "Pt 5d": {"electrons_per_atom": 9.0, "centre_eV": -2.82, "lower_mark_eV": -5.0, "upper_mark_eV": -0.5}}, "states_at_the_fermi_level_per_eV_per_atom": 0.92, "mean_states_per_eV_per_atom_in_ranges_from_the_fermi_level": {"−1.5 to 0 eV": 1.58, "−0.3 to 0 eV": 1.42, "0 to 0.3 eV": 0.49, "0 to 1.5 eV": 0.37}, "shares_at_the_fermi_level_percent": {"Pd 4d": 59, "Pt 5d": 28, "Mn 3d": 4, "the rest": 9}, "states_at_the_fermi_level_per_eV_per_atom_of_its_element": {"Mn 3d": 0.2, "Pd 4d": 0.9, "Pt 5d": 1.29}}, "ground_state": {"method": "r²SCAN", "program": "our DFT code", "energy_above_hull_meV_per_atom": 91, "magnetic_order": "antiferromagnetic"}, "notes_on_the_results": {"notes": ["Within 1.5 eV of the Fermi level the density of states, per eV and atom and averaged over about 0.1 eV, is highest (1.78) at −1.40 eV. Within 1.5 eV of the Fermi level it is lowest (0.29) at +0.80 eV."]}, "run_times": {"this_property": ["Our DFT code, r²SCAN single point with density of states (10 atoms, 567 k-points, 3,072-point k-mesh for the density of states, spin-polarised): 9.5 min on 16 vCPUs (Intel Xeon)."]}}